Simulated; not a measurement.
{"formula": "GdFeO3", "space_group": "Pnma", "property": "the optical frequencies, with the atoms that move in each", "method": {"name": "lattice dynamics at Γ, starting from the crystal as relaxed in PBE+U (U = 3.5 eV on Fe)", "program": "our DFT code", "run_in": "PBE+U", "as_run": ["Our DFT code calculated the vibrations at Γ by perturbation theory in PBE+U, for the relaxed crystal, in its magnetic order and averaged over that order's domains."], "in_general": "The harmonic frequencies at the zone centre of the primitive cell are calculated in the ground state's own method and magnetic order, for a metal or an insulator. They leave out the longitudinal shift, anharmonicity and the rest of the zone, so they can't show that a crystal is stable. Against 15 or more crystals' measurements, r²SCAN's and HSE06's highest frequency was typically 2 or 3% off, more if soft. Our DFT code gives the force constants, or VASP the forces on displaced atoms, from which our own scripts take them. The scripts impose the crystal's symmetry and the acoustic sum rule, and find the modes."}, "values": {"lowest_optical_vibration_at_Γ_in_cm⁻¹": 75, "highest_vibration_at_Γ_without_the_longitudinal_shift_in_cm⁻¹": 596}, "structure": {"cell": {"a": 5.671, "b": 7.757, "c": 5.385}, "sites": [["Gd", "4c", 0.0651, 0.25, 0.4821], ["Fe", "4a", 0, 0, 0], ["O", "4c", 0.4623, 0.25, 0.6081], ["O", "8d", 0.1979, 0.5561, 0.6963]], "relaxed_in": "PBE+U (U = 3.5 eV on Fe)", "starting_structure": "a measured one from the Crystallography Open Database"}, "notes_on_the_results": {"notes": ["Our DFT code calculated the vibrations at Γ by perturbation theory in PBE+U, for the relaxed crystal, in its magnetic order and averaged over that order's domains.", "Optical vibrations at Γ in cm⁻¹, each with the element that has the largest share of its kinetic energy: 75 (83% Gd), 93 (80% Gd), 102 (98% Gd), 102 (79% Gd), 103 (98% Gd), 114 (95% Gd), 126 (89% Gd), 133 (85% Gd), 141 (51% O), 149 (98% Gd), 149 (57% Fe), 153 (85% Fe), 160 (35% Gd), 176 (54% Fe), 185 (95% Fe), 217 (53% O), 220 (59% O), 225 (91% O), 228 (67% Fe), 234 (88% O), 241 (73% Fe), 260 (61% Fe), 273 (69% O), 277 (98% O), 280 (65% Fe), 285 (78% Fe), 285 (86% Fe), 292 (95% O), 307 (70% O), 308 (100% O), 309 (85% O), 313 (50% O), 321 (97% O), 321 (58% Fe), 322 (82% O), 326 (98% O), 362 (82% O), 372 (99% O), 375 (100% O), 378 (99% O), 379 (99% O), 390 (86% O), 427 (100% O), 438 (96% O), 443 (99% O), 447 (100% O), 451 (98% O), 465 (99% O), 477 (98% O), 477 (98% O), 481 (98% O), 496 (84% O), 502 (100% O), 508 (98% O), 547 (98% O), 572 (100% O), 596 (100% O). In a polar crystal these are the transverse frequencies.", "Each element's frequency in cm⁻¹, if one of its atoms moved in every primitive cell, all in step, with the other atoms held, as a root mean square over sites and directions: Gd 136, Fe 245 and O 389. The root mean square of all the frequencies at Γ, with the three acoustic ones as zero, is 326 cm⁻¹."]}, "run_times": {"this_calculation": ["Our DFT code, PBE+U DFPT Γ-point phonons with their ground state (20 atoms, 72 k-points, spin-polarised): 31 min on 16 vCPUs (AMD EPYC)."]}}